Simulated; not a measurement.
{"step": "NiCp(NO)* → Ni(cyclo[CCHCHCHCH])(NO)* + H*", "covered_by": "CH3*, 6 in the cell, or 5.2 a nm²", "abbreviations": {"Cp": "cyclopentadienyl, C5H5"}, "face": "NiSi(111)", "about": "Part of a network of reactions for the thermal atomic layer deposition of NiSi on itself. The slab was cut from the crystal at rev-vdW-DF2's lattice (a = 5.156, b = 3.364, c = 5.600 Å), and is 8.2 Å thick, with its lowest 57% of atoms held and Ni and Si outermost. In rev-vdW-DF2 it had the lowest surface energy, by only 1 to 3%, of 39 endings of 9 low-index faces that aren't polar, each in its smallest cell, at chemical potentials midway between those of the film's equilibria with its two neighbouring solids. In rev-vdW-DF2's tests of this slab with Cl, CO and an adatom, a finer k-mesh than the energies' moved an energy of adsorption by up to 0.01 eV (0.8%), a wider cell (where the site was the same) by 0.009 eV (0.7%), and more held layers by 0.03 eV (2.3%), where the percentages are of those energies' mean size.", "method": "Plane-wave PAW DFT in our DFT code. rev-vdW-DF2 made the structures and vibrations, from starts that learned potentials proposed, and r²SCAN+rVV10, optB88-vdW and RPBE are single points on those structures. optB88-vdW is close kin to rev-vdW-DF2, so their agreement shows little. RPBE has no dispersion, so it binds large fragments too weakly, to the slab and to each other. A star marks what is adsorbed. Energies are electronic, with no zero-point energy unless they say so. PET-MAD ran with D3 dispersion. The slab is Ni42Si48, with its lowest 51 atoms held, in a cell of 1.16 nm² by 25 Å, with a dipole correction. Its k-mesh is 2×2 shifted for structures and 3×3 shifted for energies, which are extrapolated from a Gaussian smearing of 0.2 eV. Each energy had a search for lower electronic states. rev-vdW-DF2's also tested for a magnet, and the other methods have spin only where it found one. In a bond or a structure the slab's atoms are marked (s) and the layer's (l), and z is from the slab's highest atom under the layer alone. Atoms count as bonded within 1.22 times the sum of their covalent radii plus 0.1 Å, and hollows of different stacking aren't told apart. Wavenumbers are with the slab held still, so by the reduced mass the stretch of a bond to one of its atoms is too low, by up to about half where that atom is much the lighter. The layer is held still too, so the stretch of a heavy atom's bond to one of its light atoms can be several times too low. The layer's copies are spectators, and whatever the equation names is added to them. Every structure has that same count, which stay whole on the slab but are arranged anew, and its energy is taken against the layer alone, as its own search arranged it, which needn't be the lowest way. What is added can squeeze the spectators into the rest of a small cell, which can cost more than on a wide face at this coverage. Only a metal atom that is added, bare or in a complex, may bond to spectators, and not if one of its ligands is their like. Any other bond to one counts as another species, and so as another step. Whether such a layer would form, or last at a process's temperature, isn't tested here. Each reactant and product is at its lowest found, in a cell of its own with the whole layer. But NiCp(NO)* was sought by landing the free molecule, so a lower form may lie behind a barrier. A path may pass through such a form, and the values still count from the given one.", "the_layer_alone_in_rev-vdW-DF2": {"copies_by_their_bonds": {"C to 1 Si": 6}}, "search": "The learned potential PET-MAD began 18 scans and 40 guesses with the bonds half made, tried tops in 112 further arrangements of the spectators, and refined the lowest. DFT tried 3 of its lowest paths, and a lower one may exist. Moves between sites, of the spectators too, are taken to be faster than the step.", "known_errors": ["Against 15 barriers of small molecules on Ru, Rh, Ir and NiAl, derived from measurements (three are those of functionals that match molecular beams, one of them RPBE), the mean absolute error was 0.41 eV (46% of the mean size) in rev-vdW-DF2, 0.50 (55%) in r²SCAN+rVV10, 0.35 (39%) in optB88-vdW and 0.16 (18%) in RPBE. On average rev-vdW-DF2 put the 7 from the gas 0.56 eV (77%) too low, the 5 splittings on the surface 0.29 eV (31%) too low and the 3 recombinations 0.28 eV (22%) too high. In rev-vdW-DF2, 29 differences between them of over 0.2 eV (0.87 on average) were 58% off, and 86% had the right sign. So rev-vdW-DF2 missed our pass mark (0.2 eV and 25%, with differences under 50% off and 85% right in sign). RPBE met it. Trends between faces are barely tested. No measured case had a halogen, a precursor or a large ligand, or was on Mo or a silicide.", "In all 26 whole reactions that were checked against tabulated enthalpies (of metal halides, carbonyls and RuO₄), all four methods put the way from the gaseous precursor to the film too far uphill, by a mean 1.6 to 1.9 eV a molecule (47% to 57% of the mean size). Their spread doesn't show this error, and how it's shared among the steps is unknown.", "That check is of clean faces. Among spectators only two values were checked, water's binding among O on Ru and CO's barrier to burning among O on Rh (with 0.44 of a layer, against the measured 0.5), and the mean absolute error was 0.18 eV (20% of the mean size) in rev-vdW-DF2, 0.33 (37%) in r²SCAN+rVV10, 0.18 (21%) in optB88-vdW and 0.27 (30%) in RPBE. These are too few for a pass.", "A lower arrangement may exist. A fragment that is no step's reactant has seldom had such a start.", "Of 161 random states and tops on covered faces, a search twice as long from another seed found one lower by over 0.1 eV for 29 (18%), by 1.12 eV at most, and only a higher one for 25. It found one for 1 of the 2 that had none.", "In 14 random cases with no spin in the narrower cells, VASP's r²SCAN+rVV10 gave the saddles' heights over their two ends within 0.008 eV of this program's on average (1.0% of their mean size), and 0.04 eV at worst."], "outcome": "The top is a saddle that was converged on DFT's forces, with a negative curvature along its mode. DFT relaxations from its two sides gave the structures before and after it. Those could stop at 0.05 eV/Å, so either may be a shelf and no true minimum.", "top_above_the_reactants_eV": {"covered": {"rev-vdW-DF2": 1.85, "r²SCAN+rVV10": 1.85, "optB88-vdW": 1.89, "RPBE": 1.77, "range": "0.12 eV, 7% of their mean size (0.04 eV without RPBE)"}, "clean": {"rev-vdW-DF2": 1.66, "r²SCAN+rVV10": 1.68, "optB88-vdW": 1.76, "RPBE": 1.93}}, "top_above_the_free_molecule_eV": {"covered": {"rev-vdW-DF2": 1.02, "r²SCAN+rVV10": 0.67, "optB88-vdW": 0.96, "RPBE": 3.23, "range": "2.56 eV, 174% of their mean size (0.35 eV without RPBE)", "signs": "agree"}, "clean": {"rev-vdW-DF2": -1.11, "r²SCAN+rVV10": -1.58, "optB88-vdW": -1.1, "RPBE": 0.6}}, "rise_of_the_top_from_the_clean_face_eV": {"rev-vdW-DF2": 2.13, "r²SCAN+rVV10": 2.26, "optB88-vdW": 2.05, "RPBE": 2.63, "range": "0.58 eV, 26% of their mean size (0.21 eV without RPBE)", "signs": "agree"}, "entrance": "PET-MAD pressed the molecule through the layer onto the slab and lifted it off in several ways, and DFT relaxed only the highest point of the lowest one or two, with the height of its centre held and springs that keep its bonds from stretching far, which can raise it. A point whose layer then moved by over 0.8 Å is passed over, so the easiest way in may be lower. It lay 5.3 Å from the slab, and at -0.24 eV against the free molecule in rev-vdW-DF2. So no clear barrier over the gas was seen, but the potential may hide one further in.", "rates": {"about": "By transition-state theory, at kT/h over the highest in free energy of the top and the two sides, with no tunnelling, diffusion or count of equivalent paths. Where two fragments meet, a constant is per site, and is to be multiplied by both coverages. The adsorbate's atoms vibrate harmonically on a rigid slab, with imaginary modes and those under 50 cm⁻¹ raised to that, which understates the entropy of what is loosely bound. They leave out the layer's own vibrations and the entropy of its arrangements. The products apart have no energy here, so no rise to them is counted.", "°C": [200, 300, 400], "forward": {"rev-vdW-DF2_zero_point_change_to_the_top_eV": -0.16, "rev-vdW-DF2_prefactor_over_the_top_at_300_°C_per_s": "3.9e+12", "log10_rate_constant_per_s": {"rev-vdW-DF2": [-5.5, -2.3, 0.0], "r²SCAN+rVV10": [-5.4, -2.2, 0.0], "optB88-vdW": [-5.8, -2.6, -0.3], "RPBE": [-4.6, -1.5, 0.6], "range": [1.2, 1.1, 0.9], "range_without_RPBE": [0.4, 0.4, 0.3]}}, "from_the_gas": {"about": "Of an ideal gas that is trapped at every collision, and then either leaves or takes this step, on 15 sites a nm². It assumes a free way to where the path begins, which may be a ready hole in the layer, so the real chance may be orders of magnitude lower.", "collisions_per_site_and_s_at_10_Pa": [6500.0, 5900.0, 5500.0], "log10_chance_per_collision_if_the_way_in_is_free": {"rev-vdW-DF2": [-15.3, -13.5, -12.2], "r²SCAN+rVV10": [-11.6, -10.5, -9.6], "optB88-vdW": [-14.6, -12.9, -11.7], "RPBE": [-38.9, -33.0, -28.8], "range": [27.3, 22.5, 19.2], "range_without_RPBE": [3.7, 3.0, 2.6]}}}, "in_rev-vdW-DF2": {"apart": {"NiCp(NO)*": "Ni to 3 Si; N to 1 Ni and 2 Si; O to 1 Si", "H*": "H to 1 Ni and 1 Si"}, "along_the_path": {"before": {"eV_against_the_top_on_the_structures_mesh": -1.54, "parting_C10–H11_Å": 1.08, "bonded": "Ni to 1 Ni and 1 Si; N to 1 Si; O to 1 Si"}, "top": {"eV_against_the_top_on_the_structures_mesh": 0.0, "parting_C10–H11_Å": 1.97, "bonded": "Ni to 1 Ni and 1 Si; C to 1 Ni; H to 1 Ni and 1 Si; N to 1 Si; O to 1 Si"}, "after": {"eV_against_the_top_on_the_structures_mesh": -0.15, "parting_C10–H11_Å": 2.75, "bonded": "Ni to 1 Ni and 1 Si; C to 1 Ni; H to 2 Ni and 1 Si; N to 1 Si; O to 1 Si"}}, "at_the_top": {"bonds_to_the_slab_Å": {"Ni1–Si(s)": [2.25], "Ni1–Ni(s)": [2.43], "C10–Ni(s)": [1.97], "H11–Ni(s)": [1.48], "H11–Si(s)": [1.84], "N12–Si(s)": [1.81], "O13–Si(s)": [1.69]}, "own_bonds_Å": {"Ni1–C2": 2.13, "Ni1–C4": 2.31, "C2–C4": 1.42, "Ni1–C6": 2.31, "C4–C6": 1.42, "Ni1–C8": 2.14, "C6–C8": 1.42, "Ni1–C10": 2.01, "C2–C10": 1.45, "C8–C10": 1.44, "Ni1–N12": 1.84, "N12–O13": 1.46}, "bader_charge_e": -2.16, "bader_charges_e": {"Ni1": 0.42, "C2": -0.11, "C4": -0.09, "C6": -0.09, "C8": -0.11, "C10": -0.28, "N12": -0.87, "O13": -1.0}, "work_function_eV": {"the_layer_alone": 4.12, "with_it": 4.12}, "wavenumbers_cm-1": "326i 87 103 143 153 205 211 234 256 284 310 348 413 551 573 610 620 669 708 744 768 807 824 830 860 1010 1024 1035 1120 1168 1268 1297 1386 1391 1944 3117 3127 3138 3169", "to_the_nearest_spectators_Å": ["H3–H(l) 2.05", "H11–H(l) 2.21", "H3–H(l) 2.21"], "structure_Å": "Ni1 0.00 0.00 1.37; C2 0.83 1.70 2.34; H3 1.74 2.18 1.99; C4 0.71 0.79 3.42; H5 1.53 0.42 4.04; C6 -0.66 0.43 3.54; H7 -1.07 -0.26 4.28; C8 -1.39 1.12 2.55; H9 -2.47 1.05 2.39; C10 -0.48 1.91 1.76; H11 -1.70 3.14 0.81; N12 0.47 -1.75 1.03; O13 1.92 -1.73 1.09; Ni(s) -1.26 -0.21 -0.70; Si(s) 0.83 0.84 -0.55; Ni(s) -0.76 2.47 -0.11; Si(s) -1.20 4.78 0.15; Si(s) -0.24 -2.56 -0.42; Si(s) 2.69 -1.78 -0.41; H(l) 3.75 2.07 2.38; H(l) -3.27 3.32 2.36; H(l) 2.91 4.04 1.89"}}, "notes": ["In RPBE the reactant lies above the free molecule at this structure, so barriers and rates from that state mean little there."], "doubts": ["Some of these results are doubtful; see the notes after them."], "notes_on_the_results": {"doubts": ["In rev-vdW-DF2 1 of 6 starts of NiCp(NO)* didn't stay as they were. The lowest of those became NiCpN* + O*, 1.25 eV below the given state, which may be short-lived."]}, "run_times": ["a search for a fragment's layers with the learned potential PET-MAD (154 atoms): 2,962 s on 16 vCPUs (AMD EPYC).", "anneals by molecular dynamics, and relaxations with a learned potential, and not DFT (114 atoms): 121 s on one shared H100.", "relaxations with a learned potential, and not DFT (114 atoms): 2 s on one shared H100.", "rev-vdW-DF2 relaxation of a slab in our DFT code, 5 runs (114 atoms): 107 to 165 s each on 16 vCPUs (AMD EPYC, Intel Xeon).", "rev-vdW-DF2 single point on a slab in our DFT code, with a search for lower electronic states, 3 runs (114 to 127 atoms): 39 to 334 s each on 16 vCPUs (AMD EPYC).", "a search for a fragment's poses with the learned potential PET-MAD (103 atoms): 1,452 s on 16 vCPUs (AMD EPYC).", "a search for a step's saddles with the learned potential PET-MAD, 2 runs (103 to 127 atoms): 1,978 to 2,833 s each on 16 vCPUs (AMD EPYC).", "a search for a fragment's poses among spectators with the learned potential PET-MAD (127 atoms): 1,455 s on 16 vCPUs (Intel Xeon).", "rev-vdW-DF2 search for a saddle and its ends in our DFT code, with the learned potential PET-MAD choosing the steps (127 atoms): 966 s on 16 vCPUs (AMD EPYC).", "r²SCAN+rVV10 single point on a slab in our DFT code, with a search for lower electronic states, 2 runs (114 to 127 atoms): 187 to 222 s each on 16 vCPUs (AMD EPYC).", "optB88-vdW single point on a slab in our DFT code, with a search for lower electronic states, 2 runs (114 to 127 atoms): 71 to 111 s each on 16 vCPUs (AMD EPYC).", "RPBE single point on a slab in our DFT code, with a search for lower electronic states, 2 runs (114 to 127 atoms): 58 to 72 s each on 16 vCPUs (AMD EPYC).", "rev-vdW-DF2 force constants of an adsorbate by finite differences in our DFT code, 3 runs (127 atoms): 515 to 586 s each on 16 vCPUs (AMD EPYC, Intel Xeon)."]}